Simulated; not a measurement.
{"step": "Al(CH3CH(CH2)CH3)I2* → Al(CH3CH(CH2)CH3)I* + I*", "abbreviations": {"CH3CH(CH2)CH3": "isobutyl, C4H9"}, "face": "Al₃Sc(111)", "about": "Part of a network of reactions for the thermal atomic layer deposition of Al3Sc on itself. The slab was cut from the crystal at rev-vdW-DF2's lattice (a = 4.094 Å), and is 7.3 Å thick, with its lowest 50% of atoms held and Al and Sc outermost. In rev-vdW-DF2 it had the lowest surface energy of 9 endings of 5 low-index faces that aren't polar, each in its smallest cell, at chemical potentials midway between those of the film's equilibria with its two neighbouring solids. In rev-vdW-DF2's tests of this slab with Cl, CO and an adatom, a finer k-mesh than the energies' moved an energy of adsorption by up to 0.03 eV (2.3%), a wider cell (where the site was the same) by 0.04 eV (2.8%), and more held layers by 0.11 eV (7.6%), where the percentages are of those energies' mean size.", "method": "Plane-wave PAW DFT in our DFT code. rev-vdW-DF2 made the structures and vibrations, from starts that learned potentials proposed, and r²SCAN+rVV10, optB88-vdW and RPBE are single points on those structures. optB88-vdW is close kin to rev-vdW-DF2, so their agreement shows little, and RPBE has no dispersion, so it binds large fragments too weakly. A star marks what is adsorbed. Each fragment is alone in its cell on a clean face, where a film that grows is crowded and rough. Energies are electronic, with no zero-point energy unless they say so. The slab is Al48Sc16, with its lowest 32 atoms held, in a cell of 1.16 nm² by 25 Å, with a dipole correction. Its k-mesh is 2×2 shifted for structures and 3×3 shifted for energies, which are extrapolated from a Gaussian smearing of 0.2 eV. Each energy had a search for lower electronic states. rev-vdW-DF2's also tested for a magnet, and the other methods have spin only where it found one. Wavenumbers are with the slab held still, so by the reduced mass the stretch of a bond to one of its atoms is too low, by up to about half where that atom is much the lighter. Reactants and products are each at their lowest found, and apart, from runs that aren't among those timed here. Free molecules and solids were relaxed in rev-vdW-DF2 too, in cells and meshes of their own, and each method has one cutoff for them and the slab. Atoms count as bonded within 1.22 times the sum of their covalent radii plus 0.1 Å, and hollows of different stacking aren't told apart.", "search": "The learned potential PET-MAD began 18 scans and 40 guesses with the bonds half made, and refined the lowest, which it also tried at 24 other places. Another learned potential climbed from 32 copies of the lowest tops. DFT tried 5 of the lowest paths, and a lower one may exist. Moves between sites and conformers are taken to be faster than the step. One calculator jumped between all these structures, which is the likely cause of any warning on its trajectory's energy.", "known_errors": ["Against 15 barriers of small molecules on Ru, Rh, Ir and NiAl, derived from measurements (three are those of functionals that match molecular beams, one of them RPBE), the mean absolute error was 0.41 eV (46% of the mean size) in rev-vdW-DF2, 0.50 (55%) in r²SCAN+rVV10, 0.35 (39%) in optB88-vdW and 0.16 (18%) in RPBE. On average rev-vdW-DF2 put the 7 from the gas 0.56 eV (77%) too low, the 5 splittings on the surface 0.29 eV (31%) too low and the 3 recombinations 0.28 eV (22%) too high. In rev-vdW-DF2, 29 differences between them of over 0.2 eV (0.87 on average) were 58% off, and 86% had the right sign. So rev-vdW-DF2 missed our pass mark (0.2 eV and 25%, with differences under 50% off and 85% right in sign). RPBE met it. Trends between faces are barely tested. No measured case had a halogen, a precursor or a large ligand, or was on Mo or a silicide.", "In all 26 whole reactions that were checked against tabulated enthalpies (of metal halides, carbonyls and RuO₄), all four methods put the way from the gaseous precursor to the film too far uphill, by a mean 1.6 to 1.9 eV a molecule (47% to 57% of the mean size). Their spread doesn't show this error, and how it's shared among the steps is unknown.", "A random 162 steps were searched again on PET-MAD alone, about three times as hard and from another seed. In rev-vdW-DF2 its top was over 0.1 eV lower (about 14% of a typical barrier) in 24, and that much higher in 11. Only 10 of the lower ones were converged saddles that lead to the products, and those were at most 0.5 eV lower.", "As a test of the program alone, VASP made r²SCAN+rVV10 single points on the same structures for 1099 steps of smaller fragments without spin. Its barriers differed from our DFT code's by a mean 0.004 eV (0.6% of their mean size), and by at most 0.03."], "outcome": "The top is a saddle that was converged on DFT's forces, with a negative curvature along its mode. DFT relaxations from its two sides gave the structures before and after it. Those could stop at 0.05 eV/Å, so either may be a shelf and no true minimum.", "top_above_the_reactants_eV": {"rev-vdW-DF2": 0.09, "r²SCAN+rVV10": 0.1, "optB88-vdW": 0.09, "RPBE": 0.1, "range": "0.01 eV, of values near zero (0.01 eV without RPBE)"}, "top_above_the_free_molecule_eV": {"rev-vdW-DF2": -2.36, "r²SCAN+rVV10": -2.38, "optB88-vdW": -2.4, "RPBE": -0.87, "range": "1.53 eV, 76% of their mean size (0.04 eV without RPBE)", "signs": "agree"}, "reaction_energy_eV": {"rev-vdW-DF2": -0.13, "r²SCAN+rVV10": -0.19, "optB88-vdW": -0.11, "RPBE": -0.24, "range": "0.13 eV, 78% of their mean size (0.08 eV without RPBE)", "signs": "agree"}, "rates": {"about": "By transition-state theory, at kT/h over the highest in free energy of the top and the two sides, with no tunnelling, diffusion or count of equivalent paths. Where two fragments meet, a constant is per site, and is to be multiplied by both coverages. The adsorbate's atoms vibrate harmonically on a rigid slab, with imaginary modes and those under 50 cm⁻¹ raised to that, which understates the entropy of what is loosely bound.", "°C": [200, 300, 400], "forward": {"rev-vdW-DF2_zero_point_change_to_the_top_eV": 0.0, "rev-vdW-DF2_prefactor_over_the_top_at_300_°C_per_s": "1.6e+12", "log10_rate_constant_per_s": {"rev-vdW-DF2": [11.2, 11.4, 11.5], "r²SCAN+rVV10": [11.1, 11.3, 11.4], "optB88-vdW": [11.3, 11.5, 11.6], "RPBE": [11.1, 11.3, 11.5], "range": [0.2, 0.2, 0.2], "range_without_RPBE": [0.2, 0.2, 0.2]}}, "backward": {"rev-vdW-DF2_zero_point_change_to_the_top_eV": 0.0, "rev-vdW-DF2_prefactor_over_the_top_at_300_°C_per_s": "1.6e+12", "log10_rate_constant_per_s": {"rev-vdW-DF2": [9.8, 10.2, 10.5], "r²SCAN+rVV10": [9.1, 9.7, 10.0], "optB88-vdW": [10.1, 10.5, 10.7], "RPBE": [8.6, 9.2, 9.6], "range": [1.5, 1.3, 1.1], "range_without_RPBE": [1.0, 0.8, 0.7]}}, "from_the_gas": {"about": "Of an ideal gas that is trapped at every collision, and then either leaves or takes this step, on 15 sites a nm².", "collisions_per_site_and_s_at_10_Pa": [4400.0, 4000.0, 3700.0], "log10_chance_per_collision": {"rev-vdW-DF2": [0.0, 0.0, 0.0], "r²SCAN+rVV10": [0.0, 0.0, 0.0], "optB88-vdW": [0.0, 0.0, 0.0], "RPBE": [0.0, 0.0, -0.2], "range": [0.0, 0.0, 0.2], "range_without_RPBE": [0.0, 0.0, 0.0]}}}, "in_rev-vdW-DF2": {"apart": {"Al(CH3CH(CH2)CH3)I2*": "Al to 2 Al and 1 Sc; I to 1 Al and 1 Sc; I to 1 Sc", "Al(CH3CH(CH2)CH3)I*": "Al to 2 Al and 1 Sc; I to 1 Sc", "I*": "I to 2 Al and 1 Sc"}, "along_the_path": {"before": {"eV_against_the_top_on_the_structures_mesh": -0.06, "parting_Al1–I16_Å": 2.87, "bonded": "Al to 2 Al and 1 Sc; I to 1 Sc; I to 1 Al and 1 Sc"}, "top": {"eV_against_the_top_on_the_structures_mesh": 0.0, "parting_Al1–I16_Å": 3.13, "bonded": "Al to 2 Al and 1 Sc; I to 1 Sc (×2)"}, "after": {"eV_against_the_top_on_the_structures_mesh": -0.26, "parting_Al1–I16_Å": 4.75, "bonded": "Al to 2 Al and 1 Sc; I to 1 Sc; I to 2 Al and 1 Sc"}}, "at_the_top": {"bonds_to_the_slab_Å": {"Al1–Al(s)": [2.73, 2.76], "Al1–Sc(s)": [3.14], "I15–Sc(s)": [3.0], "I16–Sc(s)": [2.92]}, "own_bonds_Å": {"Al1–C2": 1.99, "C2–C5": 1.54, "C5–C7": 1.53, "C5–C11": 1.53, "Al1–I15": 2.69, "Al1–I16": 3.13}, "bader_charge_e": -0.85, "bader_charges_e": {"Al1": 1.17, "C2": -0.66, "C5": 0.08, "C7": -0.02, "C11": 0.03, "I15": -0.7, "I16": -0.6}, "work_function_eV": {"clean": 4.43, "with_it": 4.43}, "d_band_centre_of_the_bonded_atoms_when_clean_eV": 1.95, "largest_move_of_a_slab_atom_Å": 0.25, "wavenumbers_cm-1": "24i 24 29 38 52 62 65 77 108 119 120 138 182 242 259 301 336 387 420 613 628 805 874 933 946 1002 1044 1131 1145 1176 1288 1300 1313 1357 1385 1418 1441 1442 1467 2781 2851 2905 2926 2928 2953 2973 2990 3005", "structure_Å": "Al1 0.00 0.00 2.13; C2 0.83 -0.94 3.68; H3 1.68 -0.32 4.02; H4 0.06 -0.87 4.47; C5 1.26 -2.41 3.48; H6 0.57 -2.91 2.77; C7 2.67 -2.48 2.89; H8 2.77 -1.76 2.04; H9 2.94 -3.50 2.58; H10 3.43 -2.15 3.62; C11 1.21 -3.20 4.79; H12 1.53 -4.24 4.65; H13 0.18 -3.22 5.19; H14 1.86 -2.74 5.55; I15 -0.42 2.53 2.95; I16 -2.67 -1.54 2.66; Sc(s) 0.09 2.30 0.00; Al(s) -1.37 -0.13 -0.24; Al(s) 1.61 -0.16 -0.11; Sc(s) -2.77 -2.66 -0.03"}}, "notes": ["No barrier was sought between the gas and its adsorbed state."], "run_times": ["a search for a fragment's poses with the learned potential PET-MAD (80 atoms): 892 s on 16 vCPUs (Intel Xeon).", "a search for a step's saddles with the learned potential PET-MAD (80 atoms): 913 s on 16 vCPUs (AMD EPYC).", "rev-vdW-DF2 search for a saddle and its ends in our DFT code, with the learned potential PET-MAD choosing the steps, 2 runs (80 atoms): 278 to 1,329 s each on 16 vCPUs (AMD EPYC, Intel Xeon).", "rev-vdW-DF2 relaxation of a slab in our DFT code (64 atoms): 17 s on 16 vCPUs (AMD EPYC).", "rev-vdW-DF2 single point on a slab in our DFT code, with a search for lower electronic states, 3 runs (64 to 80 atoms): 14 to 572 s each on 16 vCPUs (AMD EPYC, Intel Xeon).", "r²SCAN+rVV10 single point on a slab in our DFT code, with a search for lower electronic states, 2 runs (64 to 80 atoms): 59 to 116 s each on 16 vCPUs (AMD EPYC).", "optB88-vdW single point on a slab in our DFT code, with a search for lower electronic states, 2 runs (64 to 80 atoms): 23 to 43 s each on 16 vCPUs (AMD EPYC).", "RPBE single point on a slab in our DFT code, with a search for lower electronic states, 2 runs (64 to 80 atoms): 12 to 27 s each on 16 vCPUs (AMD EPYC).", "searches for saddles and their ends with a learned potential, and not DFT (80 atoms): 25 s on one shared H100.", "rev-vdW-DF2 force constants of an adsorbate by finite differences in our DFT code, 3 runs (80 atoms): 447 to 1,034 s each on 16 vCPUs (AMD EPYC, Intel Xeon)."]}